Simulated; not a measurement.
{"series": "A molecule parts over two of the surface's atoms (the etchant: HF; the surface: fluorinated bixbyite In₂O₃(111), with 3.4 bridging F per nm²; the site: 2; the cation's halogens: F; the atoms to which its halves are drawn: In and O)", "what_changes": "the proton's relay", "about": "These values are gathered from the members' own records, and the series may have further members that aren't given here. A pair of members is compared in the methods that have both. The methods disagree on it if two put it in opposite orders, each by more than any stated margin, and it's otherwise too close to tell if one is within that margin. Signs are counted likewise. A percentage is null where the mean size is within the margin. Agreement between methods doesn't show that they're right.", "quantities": [{"quantity": "the reaction energy, in eV", "methods_and_checks": ["Plane-wave PAW DFT on slabs in VASP 6.6.1, with no zero-point terms. A learned potential proposed the structures, r²SCAN+rVV10 converged them, and any other method is a single point on those. This sort of step hasn't been checked against measurements. Where 17 saddles from the same search were set against experiments, mostly for small molecules on silicon and metals, r²SCAN+rVV10's energy from the gas was off by 0.38 eV on average (70% of their mean size), and too low in 16. These checks, and any counts of repeated searches, are from calculations in our DFT code, another code. The quickest 26 of 28 steps that were searched afresh in both codes had the same sort of outcome, though in one a search found only a part of the path. Their r²SCAN+rVV10 barriers and other energies differed by a mean 0.018 eV (under 2%), and by at most 0.05 eV but for two reaction energies (0.13 and 0.28 eV), whose searches probably found different products. The other 2 weren't compared. RPBE has no dispersion term, so can put a state that dispersion binds, as it does a large adsorbed molecule, far too high. The methods' agreement is therefore also counted without it. A relay comes back unchanged, so it can't change this energy. Any differences here only show which forms of the surface and the product each case's search found."], "members": [{"member": "HF", "note": "Its own record lists a doubt.", "r²SCAN+rVV10": -1.19, "HSE06-D3(BJ)": -1.09, "rev-vdW-DF2": -0.91, "RPBE": -0.47}, {"member": "H₂O", "note": "Its own record lists a doubt.", "r²SCAN+rVV10": -1.19, "HSE06-D3(BJ)": -1.09, "rev-vdW-DF2": -0.91, "RPBE": -0.47}, {"member": "none", "note": "Its path ends as *InF–F + H (on 1 O).", "r²SCAN+rVV10": -1.19, "HSE06-D3(BJ)": -1.09, "rev-vdW-DF2": -0.91, "RPBE": -0.46}], "agreement": {"margin": 0.03, "all methods but RPBE": {"on_each_member's_sign": {"agree": 3, "disagree": 0}, "on_each_pair's_order": {"agree": 0, "disagree": 0, "too_close_to_tell": 3}}, "all methods": {"on_each_member's_sign": {"agree": 3, "disagree": 0}, "on_each_pair's_order": {"agree": 0, "disagree": 0, "too_close_to_tell": 3}}, "HSE06-D3(BJ) against r²SCAN+rVV10": {"on_each_member's_sign": {"agree": 3, "disagree": 0}, "on_each_pair's_order": {"agree": 0, "disagree": 0, "too_close_to_tell": 3}, "mean_difference": 0.1, "mean_absolute_difference_as_percent_of_the_mean_size": 8.4, "mean_absolute_difference_in_changes_between_members_as_percent_of_their_mean_size": null}, "rev-vdW-DF2 against r²SCAN+rVV10": {"on_each_member's_sign": {"agree": 3, "disagree": 0}, "on_each_pair's_order": {"agree": 0, "disagree": 0, "too_close_to_tell": 3}, "mean_difference": 0.28, "mean_absolute_difference_as_percent_of_the_mean_size": 23.5, "mean_absolute_difference_in_changes_between_members_as_percent_of_their_mean_size": null}, "RPBE against r²SCAN+rVV10": {"on_each_member's_sign": {"agree": 3, "disagree": 0}, "on_each_pair's_order": {"agree": 0, "disagree": 0, "too_close_to_tell": 3}, "mean_difference": 0.723, "mean_absolute_difference_as_percent_of_the_mean_size": 60.8, "mean_absolute_difference_in_changes_between_members_as_percent_of_their_mean_size": null}}}, {"quantity": "the adsorption energy, in eV", "methods_and_checks": ["Plane-wave PAW DFT on slabs in VASP 6.6.1, with no zero-point terms. A learned potential proposed the structures, r²SCAN+rVV10 converged them, and any other method is a single point on those. This sort of step hasn't been checked against measurements. Where 17 saddles from the same search were set against experiments, mostly for small molecules on silicon and metals, r²SCAN+rVV10's energy from the gas was off by 0.38 eV on average (70% of their mean size), and too low in 16. These checks, and any counts of repeated searches, are from calculations in our DFT code, another code. The quickest 26 of 28 steps that were searched afresh in both codes had the same sort of outcome, though in one a search found only a part of the path. Their r²SCAN+rVV10 barriers and other energies differed by a mean 0.018 eV (under 2%), and by at most 0.05 eV but for two reaction energies (0.13 and 0.28 eV), whose searches probably found different products. The other 2 weren't compared. RPBE has no dispersion term, so can put a state that dispersion binds, as it does a large adsorbed molecule, far too high. The methods' agreement is therefore also counted without it."], "members": [{"member": "H₂O", "note": "Its own record lists a doubt.", "r²SCAN+rVV10": -2.32, "HSE06-D3(BJ)": -2.15, "rev-vdW-DF2": -1.98, "RPBE": -1.11}, {"member": "none", "r²SCAN+rVV10": -1.14, "HSE06-D3(BJ)": -1.09, "rev-vdW-DF2": -0.94, "RPBE": -0.53}], "agreement": {"margin": 0.03, "all methods but RPBE": {"on_each_member's_sign": {"agree": 2, "disagree": 0}, "on_each_pair's_order": {"agree": 1, "disagree": 0}}, "all methods": {"on_each_member's_sign": {"agree": 2, "disagree": 0}, "on_each_pair's_order": {"agree": 1, "disagree": 0}}, "HSE06-D3(BJ) against r²SCAN+rVV10": {"on_each_member's_sign": {"agree": 2, "disagree": 0}, "on_each_pair's_order": {"agree": 1, "disagree": 0}, "mean_difference": 0.11, "mean_absolute_difference_as_percent_of_the_mean_size": 6.4, "mean_absolute_difference_in_changes_between_members_as_percent_of_their_mean_size": 10.2}, "rev-vdW-DF2 against r²SCAN+rVV10": {"on_each_member's_sign": {"agree": 2, "disagree": 0}, "on_each_pair's_order": {"agree": 1, "disagree": 0}, "mean_difference": 0.27, "mean_absolute_difference_as_percent_of_the_mean_size": 15.6, "mean_absolute_difference_in_changes_between_members_as_percent_of_their_mean_size": 11.9}, "RPBE against r²SCAN+rVV10": {"on_each_member's_sign": {"agree": 2, "disagree": 0}, "on_each_pair's_order": {"agree": 1, "disagree": 0}, "mean_difference": 0.91, "mean_absolute_difference_as_percent_of_the_mean_size": 52.6, "mean_absolute_difference_in_changes_between_members_as_percent_of_their_mean_size": 50.8}}}]}